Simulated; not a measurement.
{"formula": "ZnGeO3", "space_group": "Pnma", "property": "effective masses", "method": {"name": "r²SCAN without spin–orbit coupling or phonons, as the bare bands' conductivity masses, averaged over each edge's carriers at 300 K", "program": "The DFT code and BoltzTraP2 26.3.1"}, "notes": ["A carrier's mass is the harmonic mean over directions.", "The distance to the next band is the least at one k-point, among the states within 0.1 eV of the edge.", "The remaining notes are on the crystal's structure and ground state.", "The gap in r²SCAN is typically 20 to 30% too narrow, by our tests."], "caution": "Some of these results are doubtful; see the notes after them.", "values": {"electron_mass_mₑ": 0.26, "electron_masses_by_direction_mₑ": {"along b": 0.25, "along c": 0.27, "along a": 0.27}, "electron_density_of_states_mass_mₑ": 0.26, "effective_density_of_conduction_states_at_300_K_per_cm3": 3.3e+18, "conduction_bottom_at": "Γ", "distance_to_the_next_conduction_band_eV": 2.89, "hole_mass_mₑ": 3.2, "hole_masses_by_direction_mₑ": {"along c": 1.8, "along b": 5.1, "along a": 5.1}, "hole_density_of_states_mass_mₑ": 5.3, "effective_density_of_valence_states_at_300_K_per_cm3": 3.1e+20, "valence_top_at": "Γ", "distance_to_the_next_valence_band_eV": 0.0}, "structure": {"cell": {"a": 5.073, "b": 7.314, "c": 4.992}, "sites": [["Zn", "4c", 0.0392, 0.25, 0.4952], ["Ge", "4a", 0, 0, 0], ["O", "4c", 0.4418, 0.25, 0.6141], ["O", "8d", 0.191, 0.5608, 0.6849]], "relaxed_in": "r²SCAN", "starting_structure": "a calculated one from the Materials Cloud three-dimensional crystals database, as copied in the data set Massive Atomic Diversity"}, "ground_state": {"method": "r²SCAN", "program": "dft", "energy_above_hull_meV_per_atom": 100, "magnetic_order": "none"}, "notes_on_the_results": {"notes": ["The remaining notes are on the crystal's structure and ground state.", "Another structure of this formula, one from the Materials Project in space group R-3, lies 84 meV per atom below the crystal."], "on_the_method": {"known_error": "We have no test on bands as narrow as its holes', whose masses depend strongly on the functional, and whose real carriers often hop as small polarons, while in our tests the electrons' masses of 12 semiconductors were 8% off HSE06's."}}, "run_times": {"this_property": ["r²SCAN single point with band energies, 6 runs (20 atoms, 72 k-points): from 7 s (bands at 60 k-points) to 31 s (bands at 320 k-points) on 16 vCPUs, summing to 99 s.", "r²SCAN single point with band energies (20 atoms, 72 k-points, bands at 1 k-point): 14 s on 4 vCPUs (Intel Xeon).", "BoltzTraP2, band interpolation and Boltzmann transport (20 atoms, 7 bands, 576 irreducible k-points): 29 s on 4 vCPUs (AMD EPYC).", "Together these used 29 vCPU-minutes."]}}